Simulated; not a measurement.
{"formula": "RuRh2Pt6", "space_group": "C2/m", "property": "magnetic moments under pressure", "method": {"name": "r²SCAN, from cells of slightly less and more volume with the shape and atoms relaxed, at 0 K", "program": "dft", "known_error": "In our tests of r²SCAN on three strongly magnetic metals, the net moment's fall with pressure was within 12% of the measured one in two of them, but three times too small in YFe₂, and in 29 crystals whose d ln m/d ln V was 1 or more, another meta-GGA found no magnetic order in half, and typically differed by a factor of two in the rest."}, "notes": ["The values leave out spin–orbit coupling.", "The remaining notes are on the crystal's structure and ground state.", "The magnetic orders were compared without spin–orbit coupling, which is strong on Ru, and can change which is lowest.", "r²SCAN can give a metal moments that are too large, or that the real one lacks, and can choose the wrong order."], "structure": {"cell": {"a": 8.72, "b": 3.895, "c": 8.259, "beta": 108.53}, "sites": [["Ru", "2a", 0, 0, 0], ["Rh", "4i", 0.3341, 0, 0.4471], ["Pt", "4i", 0.001, 0, 0.3341], ["Pt", "4i", 0.3336, 0, 0.1103], ["Pt", "4i", 0.3343, 0, 0.7767]], "relaxed_in": "r²SCAN", "starting_structure": "a calculated one from the Alexandria database"}, "values": {"log_moment_slope_with_log_volume": 13.8, "hydrostatic_bulk_modulus_GPa": 255}, "ground_state": {"method": "r²SCAN", "program": "dft", "energy_above_hull_meV_per_atom": 24, "magnetic_order": "antiferromagnetic"}, "notes_on_the_results": {"notes": ["With 2% less and more volume (steps of 0.02 in ln V), and the shape and atoms relaxed, in the same magnetic order, the pressure changes by +5.37 and −4.85 GPa, which is a bulk modulus of 255 GPa. Each 1% of volume changes a by 0.33%, b by 0.35% and c by 0.32%, and the angles too.", "The integral of the spin density's size, which is 0.27 μB per atom, changes by −32.55% when squeezed and by +22.82% when stretched, so d ln m/d ln V is 13.84.", "The remaining notes are on the crystal's structure and ground state.", "Spin–orbit coupling takes the ground state's largest spin moment from 1.14 to 0.68 μB."]}, "run_times": {"this_property": ["r²SCAN relaxation in a fixed cell, 11 runs (18 atoms, 336 k-points, spin-polarised): from 91 s (3 steps) to 4.0 min (2 steps) on 16 vCPUs (Intel Xeon), summing to 30 min."]}}